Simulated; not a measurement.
{"formula": "TiNb2Pd8", "space_group": "C2/m", "property": "orbital make-up of the electronic states", "method": {"name": "r²SCAN, with Löwdin's projections of the states", "program": "our DFT code", "known_error": "In our tests on 61 crystals, our DFT code and VASP agreed within 0.05 eV on a centre and 1 point on a share nine times in ten, but another choice of orbitals often changes a share by 10 to 60% of itself, and typically moves a centre by 0.1 eV, or by 0.3 for an early metal's d and 0.7 for a metal's p."}, "notes": ["Our DFT code projects the states on free atoms' orbitals, made orthogonal by Löwdin's method, and our own script averages over energy, so counts and shares are approximate.", "A shell's centre is the mean energy of the middle 80% of its filled states, over all its element's atoms, and its marks are the means around their 10% and 90% points. Its count includes its share of the bonds, so a formally empty shell has one too.", "Energies are from the Fermi level, and states are counted down to −12 eV, or −17 for Ti 3d and Nb 4d. A shell may have gaps between its marks, so its centre is a mean and needn't be a level. Weight in a distant band can pull a mark far out, and the centre too.", "Densities of states are of both spins, and are converged to about 5%, except beside narrow peaks and in dips. Those at the Fermi level are averaged over about 0.1 eV, so beside a steep edge they take in its tail.", "The rest of the states lies in shells that aren't named, such as most elements' outer s, or in no orbital, as between the atoms. Most metals' empty p shells aren't projected on, so their neighbours' counts and shares take in part of that weight."], "structure": {"cell": {"a": 14.065, "b": 3.962, "c": 6.41, "beta": 108.42}, "sites": [["Ti", "2a", 0, 0, 0], ["Nb", "4i", 0.2809, 0, 0.3436], ["Pd", "4i", 0.0992, 0, 0.4467], ["Pd", "4i", 0.179, 0, 0.9109], ["Pd", "4i", 0.3583, 0, 0.8109], ["Pd", "4i", 0.4587, 0, 0.266]], "relaxed_in": "r²SCAN", "starting_structure": "a calculated one from the Alexandria database"}, "values": {"filled_shells": {"Ti 3d": {"electrons_per_atom": 2.7, "centre_eV": -2.29, "lower_mark_eV": -5.0, "upper_mark_eV": -0.3}, "Nb 4d": {"electrons_per_atom": 4.0, "centre_eV": -3.0, "lower_mark_eV": -5.4, "upper_mark_eV": -0.4}, "Pd 4d": {"electrons_per_atom": 9.2, "centre_eV": -3.47, "lower_mark_eV": -5.3, "upper_mark_eV": -1.6}}, "states_at_the_fermi_level_per_eV_per_atom": 0.57, "mean_states_per_eV_per_atom_in_ranges_from_the_fermi_level": {"−1.5 to 0 eV": 0.69, "−0.3 to 0 eV": 0.52, "0 to 0.3 eV": 0.8, "0 to 1.5 eV": 0.86}, "shares_at_the_fermi_level_percent": {"Nb 4d": 36, "Pd 4d": 31, "Ti 3d": 14, "the rest": 19}, "states_at_the_fermi_level_per_eV_per_atom_of_its_element": {"Ti 3d": 0.9, "Nb 4d": 1.11, "Pd 4d": 0.24}}, "ground_state": {"method": "r²SCAN", "program": "our DFT code", "energy_above_hull_meV_per_atom": 83, "magnetic_order": "none"}, "notes_on_the_results": {"notes": ["Within 1.5 eV of the Fermi level the density of states, per eV and atom and averaged over about 0.1 eV, is highest (1.32) at +1.35 eV. Within 1.5 eV of the Fermi level it is lowest (0.50) at −0.10 eV."]}, "run_times": {"this_property": ["Our DFT code, r²SCAN single point with density of states (11 atoms, 486 k-points, 3,179-point k-mesh for the density of states): 2.2 min on 16 vCPUs (Intel Xeon)."]}}